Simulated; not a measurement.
{"material": "amorphous Al₂O₃", "defect": "interstitial Ca", "method": "These results are calculated by density functional theory, in the hybrid HSE06 unless a key names another functional. The film is modelled by 6 periodic cells, with no surface, which were chosen from 8 for a low energy and a wide gap. First the learned potential PET-MAD-S 1.6 quenched them from the melt at about 60 K/ps, with springs to keep hot anions from pairing. r²SCAN then aged each by keeping whichever of over 100 local disturbances lowered it, and r²SCAN+rVV10 relaxed it to zero stress. Plain r²SCAN then relaxed its atoms once more. Each site is a random hollow of a cell. The film only relaxes about the defect, and isn't melted or annealed with it, so an impurity that was there during growth may be bonded otherwise. The search can move the defect by a bond or more, and to another place at each charge. Our plane-wave PAW DFT code relaxed each charge at fixed volume and spin, first in r²SCAN (500 eV) from distorted starts and from the neighbouring charges' structures, and then in HSE06 (450 eV) from the best of those, at the k-point (¼, ¼, ¼), with Γ too for the band edges. Spin–orbit coupling and zero-point motion are left out. Charged cells have Kumagai and Oba's correction, and vertical levels that of Gake et al., both in our own code, with the film's dielectric constants from perturbation theory in r²SCAN, at Γ in one to three of its cells.", "known_error": "In our tests, mostly on vacancies, H and main-group guests in oxides and nitrides, a site's thermodynamic level in HSE06 moved by 0.05 eV in VASP at the same structures (root mean square), by 0.2 in a cell four times as large, and by 0.2 with 60% more starts, which moved a mean of six sites by 0.1. Most hardly moved, and a few by 1 eV or more. Those starts moved HSE06's vertical levels by 0.4 eV, and formation energies in both HSE06 and r²SCAN by 0.2, apart from two sites in Si₃N₄. Where we compared them, HSE06's gaps of such cells lay from about 1.5 eV under measured ones (SiO₂ and AlN) to about 1 over (Nb₂O₅), so whether a level near an edge is in a real film's gap isn't settled.", "check_against_measurements": "In HSE06, eleven vertical levels in amorphous oxides were 0.9 eV from measured absorption, photoemission and detrapping energies (root mean square), which misses our bar of 0.6, though an absorption also has the attraction that these leave out. The error in a change was 1.2 eV, against 2.1 for predicting none. HSE06's thermodynamic levels in two silicate glasses failed against redox potentials in melts: under 80% of pairs were in order, and changes were worse than predicting none. A melt compensates each charge and these cells don't, and the errors follow the defect's charge, by about 1 eV for each unit.", "definitions": "A level is the Fermi level at which two relaxed charges are equal in energy, whatever barrier lies between them. A vertical level keeps the atoms of its first charge, and has no attraction between electron and hole. Each method's edges are its own highest filled and lowest empty levels of the same cell with nothing added. They can be tail states, and they and the film's own traps can lie on the miscoordinated atoms that a fast quench leaves. U is the level at which a charge gains an electron less that at which it loses one. It is given only at sites where every carrier is on or beside the defect, and the spin on the Ca changes in both steps with no bond between anions made or broken, so its mean needn't be the difference of the mean levels. A carrier counts as spread if under about half of it lies in a sphere of 15 atoms' volume. So small a cell can't hold a shallow, hydrogen-like state. A state with no unpaired electron is spin-restricted. Each method has its own state of each charge, which is the lowest that it found, except that one with a spread carrier has to be 0.7 eV lower to count, and one with a carrier trapped elsewhere 0.5 eV. Charges that weren't tried can be lower, as the film itself can trap further carriers. A bond is any contact within 0.45 Å of the covalent radii's sum that no third atom bridges at over 80°. Formation energies have the Fermi level at the method's own valence edge, and exchange atoms with fcc Ca. They leave out what the glass itself gained, where undoing the defect shows a gain. If the Ca held all the change, its formal valence would be the charge. An atom's spin or share is that in its Voronoi cell.", "charges_tried": ["+2", "+1", "0"], "site": "4 of 6", "place_angstrom": [4.62, 2.63, 4.83], "the_host_cells_atoms_by_number_of_bonds_in_r2scan": {"Al": {"4": 21, "5": 19, "6": 4}, "O": {"2": 3, "3": 55, "4": 8}}, "structure_before_relaxing_made_from_the_r2scan_host": {"lattice_angstrom": [[10.424, -0.027, -0.093], [-0.027, 10.313, 0.183], [-0.093, 0.183, 10.787]], "positions_angstrom": {"Al1": [9.85, 7.89, 7.23], "Al2": [8.38, 10.27, 3.46], "Al3": [8.18, 6.14, 5.24], "Al4": [0.93, 5.05, 7.98], "Al5": [5.69, 5.9, 3.45], "Al6": [1.79, 2.8, 6.66], "Al7": [2.08, 7.62, 9.2], "Al8": [0.08, 8.21, 1.06], "Al9": [9.79, 3.28, 1.02], "Al10": [8.71, 2.98, 4.95], "Al11": [10.12, 2.55, 9.22], "Al12": [8.47, 6.77, 2.45], "Al13": [10.08, 0.54, 0.66], "Al14": [3.24, 4.98, 10.33], "Al15": [7.33, 9.26, 1.21], "Al16": [2.07, 2.69, 1.3], "Al17": [3.7, 8.1, 3.71], "Al18": [0.57, 10.31, 8.27], "Al19": [4.55, 8.71, 7.82], "Al20": [1.11, 3.77, 4.0], "Al21": [7.0, 4.53, 1.14], "Al22": [7.27, 2.22, 7.83], "Al23": [0.56, 6.94, 4.16], "Al24": [3.09, 0.66, 7.78], "Al25": [1.94, 8.87, 6.0], "Al26": [5.42, 0.74, 9.89], "Al27": [2.8, 9.81, 0.2], "Al28": [8.32, 0.25, 6.35], "Al29": [4.83, 7.76, 10.85], "Al30": [5.78, 5.76, 9.36], "Al31": [1.36, 9.85, 2.83], "Al32": [8.49, 5.01, 8.98], "Al33": [4.83, 2.98, 2.82], "Al34": [5.96, 4.3, 5.68], "Al35": [7.58, 2.14, 2.01], "Al36": [8.29, 9.9, 9.42], "Al37": [4.92, 10.07, 2.38], "Al38": [0.58, 5.84, 0.12], "Al39": [6.44, 8.54, 5.09], "Al40": [7.16, 7.53, 7.83], "Al41": [3.32, 6.19, 6.44], "Al42": [2.79, 5.4, 2.52], "Al43": [4.75, 3.17, 8.2], "Al44": [2.83, 1.24, 3.98], "O45": [5.56, 4.17, 3.92], "O46": [1.97, 10.01, 4.57], "O47": [4.52, 1.31, 3.33], "O48": [7.72, 4.46, 5.35], "O49": [6.88, 5.97, 2.14], "O50": [10.33, 3.52, 5.09], "O51": [4.58, 10.24, 8.76], "O52": [5.96, 8.41, 6.79], "O53": [3.22, 9.2, 2.4], "O54": [8.24, 1.85, 3.64], "O55": [3.39, 2.39, 7.51], "O56": [9.81, 0.73, 9.14], "O57": [4.82, 5.53, 5.99], "O58": [9.09, 9.28, 0.43], "O59": [5.7, 8.5, 1.32], "O60": [8.51, 8.28, 8.72], "O61": [3.24, 8.37, 10.4], "O62": [0.69, 3.5, 2.28], "O63": [7.19, 5.14, 10.3], "O64": [3.4, 7.29, 7.88], "O65": [0.7, 7.7, 10.39], "O66": [2.95, 3.34, 10.73], "O67": [8.33, 1.98, 6.3], "O68": [3.35, 9.64, 6.79], "O69": [8.52, 3.22, 8.68], "O70": [0.81, 8.07, 2.81], "O71": [9.85, 5.92, 7.98], "O72": [3.28, 3.71, 2.51], "O73": [7.43, 0.41, 7.87], "O74": [9.67, 6.57, 1.18], "O75": [8.33, 7.39, 6.39], "O76": [7.07, 5.76, 8.03], "O77": [0.75, 3.31, 8.11], "O78": [4.43, 4.73, 8.86], "O79": [4.77, 5.8, 0.14], "O80": [2.07, 4.93, 6.65], "O81": [6.86, 10.19, 10.44], "O82": [9.73, 9.74, 6.96], "O83": [2.08, 0.24, 9.22], "O84": [9.32, 6.28, 3.92], "O85": [8.41, 3.87, 1.92], "O86": [2.13, 5.55, 0.95], "O87": [8.74, 1.76, 0.73], "O88": [8.11, 8.49, 2.66], "O89": [1.13, 9.77, 0.95], "O90": [5.97, 3.09, 6.9], "O91": [7.7, 9.79, 5.05], "O92": [1.84, 5.76, 9.33], "O93": [1.09, 8.53, 7.98], "O94": [2.3, 2.68, 4.87], "O95": [6.9, 0.36, 2.12], "O96": [0.58, 2.12, 0.19], "O97": [2.08, 1.26, 2.37], "O98": [9.89, 4.59, 10.34], "O99": [0.5, 7.74, 5.73], "O100": [5.18, 9.02, 3.98], "O101": [2.96, 7.53, 5.2], "O102": [1.43, 1.04, 6.93], "O103": [5.89, 2.27, 9.2], "O104": [5.72, 7.63, 9.23], "O105": [1.58, 5.5, 3.81], "O106": [10.02, 0.15, 2.51], "O107": [4.37, 0.39, 0.47], "O108": [6.69, 6.85, 4.54], "O109": [6.06, 3.04, 1.57], "O110": [4.11, 6.49, 2.99], "Ca111": [4.62, 2.63, 4.83]}}, "gap_in_hse06_ev": 5.44, "gap_in_r2scan_ev": 4.34, "levels": [{"charges": "+2/+1", "above_valence_edge_in_hse06_ev": 4.43, "below_conduction_edge_in_hse06_ev": 1.01, "above_valence_edge_in_r2scan_ev": 3.63}, {"charges": "+1/0", "above_valence_edge_in_hse06_ev": 4.54, "below_conduction_edge_in_hse06_ev": 0.89, "above_valence_edge_in_r2scan_ev": 3.76}], "vertical_levels": [{"from_charge": "+1", "to_charge": "+2", "above_valence_edge_in_hse06_ev": 1.82, "below_conduction_edge_in_hse06_ev": 3.62}, {"from_charge": "0", "to_charge": "+1", "above_valence_edge_in_hse06_ev": 3.04, "below_conduction_edge_in_hse06_ev": 2.39}], "u_by_charge_in_hse06_ev": {"+1": 0.11}, "states_in_hse06": [{"charge": "+2", "unpaired_electrons": 0, "lowest_of_the_charges_tried_at_fermi_levels": "below 4.43 eV", "formation_energy_in_r2scan_ev": -6.27, "correction_included_in_hse06_ev": 1.37, "bonds_of_the_added_Ca": "O at 2.24, O at 2.25, O at 2.27, O at 2.31, O at 2.47, O at 2.63 Å", "unpaired_electrons_tried_in_either_method": [0], "starts": {"HSE06": 1, "r²SCAN": 11}, "largest_force_ev_per_angstrom": 0.032, "relaxed_positions_of_atoms_that_moved_over_0.15_angstrom": {"Al5": [5.71, 5.79, 3.56], "Al6": [1.01, 2.55, 6.36], "Al10": [8.55, 3.0, 4.99], "Al14": [3.22, 5.14, 10.36], "Al22": [7.14, 2.24, 7.94], "Al34": [6.38, 4.8, 6.56], "Al41": [3.36, 6.36, 6.47], "Al43": [4.24, 3.05, 9.12], "O45": [5.4, 4.11, 3.95], "O48": [7.81, 4.59, 5.48], "O50": [10.31, 3.32, 5.06], "O55": [3.42, 2.35, 7.76], "O66": [3.1, 3.35, 10.56], "O77": [0.61, 3.32, 7.95], "O80": [2.13, 5.11, 6.6], "O103": [5.79, 2.24, 9.37], "Ca111": [4.06, 3.46, 5.92]}}, {"charge": "+1", "unpaired_electrons": 1, "carriers": "on or beside the defect", "lowest_of_the_charges_tried_at_fermi_levels": "above 4.43 eV and below 4.54 eV", "formation_energy_in_r2scan_ev": -2.64, "correction_included_in_hse06_ev": 0.38, "bonds_of_the_added_Ca": "O at 2.26, O at 2.36, O at 2.49, O at 2.66, O at 2.74, Al at 3.06 Å", "atoms_with_most_spin": [{"atom": "Al44", "spin": 0.46, "from_the_added_atom_angstrom": 3.1, "bonds": "O at 1.77, O at 1.81, O at 1.84, O at 2.16, Ca at 3.06 Å"}, {"atom": "Ca111", "spin": 0.2}], "other_minima": [{"uncorrected_energy_over_this_in_hse06_ev": 0.39, "unpaired_electrons": 1, "carriers": "some trapped elsewhere in the film"}], "unpaired_electrons_tried_in_either_method": [1], "starts": {"HSE06": 2, "r²SCAN": 19}, "largest_force_ev_per_angstrom": 0.014, "relaxed_positions_of_atoms_that_moved_over_0.15_angstrom": {"Al3": [8.3, 5.86, 5.08], "Al4": [0.86, 5.0, 8.22], "Al5": [5.76, 6.04, 3.15], "Al6": [1.8, 2.89, 6.94], "Al9": [9.73, 3.29, 1.19], "Al10": [8.32, 3.06, 4.85], "Al11": [10.11, 2.47, 9.47], "Al12": [8.5, 6.9, 2.33], "Al14": [3.23, 4.94, 10.58], "Al16": [1.97, 2.7, 1.84], "Al20": [0.65, 4.08, 4.22], "Al21": [6.83, 4.57, 1.19], "Al25": [1.88, 8.66, 6.14], "Al32": [8.61, 4.89, 9.29], "Al33": [4.65, 3.0, 1.87], "Al34": [6.05, 4.81, 6.42], "Al35": [7.46, 2.12, 1.84], "Al41": [3.18, 6.08, 6.41], "Al42": [2.78, 5.39, 2.77], "Al43": [4.79, 3.08, 8.35], "Al44": [2.02, 1.19, 4.75], "O45": [5.58, 4.36, 2.72], "O46": [1.54, 9.8, 4.8], "O47": [4.81, 1.55, 2.86], "O48": [7.19, 4.43, 5.16], "O49": [6.97, 6.24, 1.86], "O50": [9.58, 4.29, 4.99], "O53": [3.2, 9.32, 2.63], "O54": [8.1, 1.88, 3.56], "O57": [4.48, 5.09, 5.81], "O62": [0.51, 3.56, 2.53], "O64": [3.4, 7.13, 7.88], "O66": [3.23, 3.34, 11.39], "O68": [3.3, 9.49, 6.83], "O71": [9.76, 5.82, 8.24], "O72": [3.15, 3.68, 2.98], "O75": [8.34, 7.08, 6.39], "O76": [6.61, 5.72, 7.81], "O77": [0.77, 3.24, 8.38], "O78": [4.37, 4.56, 9.1], "O80": [1.94, 4.86, 6.85], "O81": [6.87, 10.01, 10.37], "O84": [9.28, 6.47, 3.8], "O86": [2.14, 5.45, 1.14], "O92": [1.86, 5.68, 9.52], "O94": [1.46, 2.86, 5.18], "O96": [0.7, 2.14, 0.43], "O97": [1.94, 1.3, 2.92], "O98": [9.93, 4.55, 10.53], "O99": [0.47, 7.52, 5.85], "O103": [5.95, 2.11, 9.18], "O105": [1.49, 5.61, 3.96], "O109": [6.15, 2.9, 0.9], "Ca111": [4.58, 2.87, 4.68]}}, {"charge": "0", "unpaired_electrons": 0, "carriers": "on or beside the defect", "lowest_of_the_charges_tried_at_fermi_levels": "above 4.54 eV", "formation_energy_in_r2scan_ev": 1.12, "bonds_of_the_added_Ca": "O at 2.26, O at 2.51, O at 2.58, O at 2.59, O at 2.65, Al at 2.92 Å", "unpaired_electrons_tried_in_either_method": [0, 2], "starts": {"HSE06": 1, "r²SCAN": 22}, "largest_force_ev_per_angstrom": 0.02, "relaxed_positions_of_atoms_that_moved_over_0.15_angstrom": {"Al3": [8.28, 5.87, 5.05], "Al4": [0.89, 4.99, 8.12], "Al5": [5.74, 6.07, 3.12], "Al6": [1.8, 2.75, 6.83], "Al10": [8.32, 3.08, 4.84], "Al11": [10.13, 2.47, 9.37], "Al12": [8.5, 6.92, 2.31], "Al14": [3.24, 4.97, 10.53], "Al16": [1.95, 2.75, 1.74], "Al20": [0.59, 4.06, 4.17], "Al21": [6.81, 4.6, 1.15], "Al23": [0.49, 7.08, 4.13], "Al26": [5.45, 0.59, 9.83], "Al32": [8.63, 4.91, 9.23], "Al33": [4.62, 3.03, 1.84], "Al34": [6.03, 4.82, 6.43], "Al35": [7.42, 2.15, 1.82], "Al41": [3.17, 6.12, 6.36], "Al42": [2.77, 5.4, 2.75], "Al43": [4.76, 3.07, 8.37], "Al44": [2.3, 1.35, 4.58], "O45": [5.57, 4.39, 2.7], "O46": [1.65, 9.93, 4.72], "O47": [4.85, 1.58, 2.81], "O48": [7.15, 4.43, 5.15], "O49": [6.97, 6.26, 1.84], "O50": [9.52, 4.36, 4.93], "O53": [3.21, 9.33, 2.49], "O54": [8.05, 1.9, 3.55], "O55": [3.33, 2.35, 7.79], "O57": [4.5, 5.18, 5.77], "O62": [0.49, 3.59, 2.46], "O64": [3.41, 7.13, 7.87], "O66": [3.22, 3.36, 11.32], "O68": [3.27, 9.48, 6.85], "O71": [9.79, 5.82, 8.17], "O72": [3.15, 3.7, 2.92], "O75": [8.33, 7.09, 6.36], "O76": [6.65, 5.71, 7.8], "O77": [0.75, 3.25, 8.27], "O78": [4.39, 4.6, 9.06], "O80": [1.94, 4.89, 6.74], "O81": [6.87, 10.02, 10.35], "O84": [9.27, 6.52, 3.79], "O85": [8.24, 3.89, 1.9], "O86": [2.15, 5.46, 1.1], "O90": [5.93, 3.17, 7.02], "O92": [1.86, 5.68, 9.47], "O94": [1.15, 2.72, 5.13], "O95": [6.96, 0.37, 1.98], "O96": [0.66, 2.17, 0.34], "O97": [1.99, 1.33, 2.74], "O103": [5.96, 2.11, 9.17], "O105": [1.46, 5.6, 3.92], "O109": [6.13, 2.94, 0.86], "Ca111": [4.78, 2.88, 4.65]}}]}